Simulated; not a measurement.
{"formula": "Cs3(AsF6)F", "space_group": "P4/mbm", "property": "relaxed structure and formation energy", "method": {"name": "r²SCAN", "program": "dft", "known_error": "On oxides and halides in our tests, it missed measured formation enthalpies by 0.07 eV per atom and volumes by 1% on average. Its competing phases and elements may have used any of our builds. Put on one zero, their energies agreed within 0.13 meV per atom in nine of ten, but about one magnetic run in fifty ended in another state."}, "notes": ["A learned potential took the relaxation's first steps, and DFT finished it. No distortion of lower symmetry was looked for, except any that an order of spins or orbitals brings, so the crystal may be unstable against one.", "The hull is built from a list of measured and predicted phases of these elements, in the same method. Most of those were relaxed by a learned potential and then loosely by DFT, which in a few left the potential's cell as it was.", "A label such as Cs1 counts that element's sites, in the structure's order.", "The formation energy is relative to bcc Cs, black As (not its usual form) and F₂ molecules.", "Our list of phases has no other structure of this formula, so none was compared.", "r²SCAN can choose the wrong magnetic order, or give one to a crystal that really has none."], "caution": "Some of these results are doubtful; see the notes after them.", "structure": {"cell": {"a": 8.441, "c": 6.333}, "sites": [["Cs", "2a", 0, 0, 0], ["Cs", "4h", 0.1911, 0.6911, 0.5], ["As", "2d", 0, 0.5, 0], ["F", "2b", 0, 0, 0.5], ["F", "4g", 0.1585, 0.6585, 0], ["F", "8k", 0.3889, 0.8889, 0.2141]], "relaxed_in": "r²SCAN", "before_relaxation": {"source": "a calculated one from the Alexandria database", "space_group": "P4/mbm", "cell": {"a": 8.654, "c": 6.397}, "sites": [["Cs", "2a", 0, 0, 0], ["Cs", "4h", 0.1937, 0.6937, 0.5], ["As", "2d", 0, 0.5, 0], ["F", "2b", 0, 0, 0.5], ["F", "4g", 0.1572, 0.6572, 0], ["F", "8k", 0.3902, 0.8902, 0.2159]]}}, "values": {"formation_energy_eV_per_atom": -2.66, "energy_above_hull_meV_per_atom": 67, "cohesive_energy_eV_per_atom": 3.67, "band_gap_eV": 0.89, "gap_is_direct": false, "least_direct_gap_eV": 0.95, "density_g_per_cm3": 4.46, "volume_Å3_per_atom": 20.51, "magnetic_order": "antiferromagnetic", "kind_of_order_is_decided_in_this_method": true, "net_moment_μB_per_formula_unit": 0.0, "dimensions_of_bonding": 3, "is_polar": false, "nearest_neighbours_Å": {"As–F": 1.89, "Cs–F": 2.98}, "neighbours": {"Cs1": "14 F (2 at 3.17, 4 at 3.18 and 8 at 3.67 Å)", "Cs2": "10 F at 2.98 to 3.20 Å", "As": "6 F (2 at 1.89 and 4 at 1.90 Å) [AsF₆ octahedron]", "F1": "6 Cs (4 at 3.07 and 2 at 3.17 Å)", "F2": "1 As at 1.89 Å and 4 Cs (2 at 3.18 and 2 at 3.19 Å)", "F3": "1 As at 1.90 Å and 5 Cs (1 at 2.98, 2 at 3.20 and 2 at 3.67 Å)"}, "lowest_mixture_of_other_formulas": [{"formula": "Cs2AsF5", "space_group": "Cmcm", "share_of_atoms": 0.364, "formation_energy_eV_per_atom": -2.691, "structure_is_by_analogy": true}, {"formula": "CsAsF6", "space_group": "R-3", "share_of_atoms": 0.364, "formation_energy_eV_per_atom": -2.666, "structure_is_from": "the Materials Project"}, {"formula": "CsF", "space_group": "Fm-3m", "share_of_atoms": 0.273, "formation_energy_eV_per_atom": -2.856, "structure_is_from": "the Materials Project"}], "energy_above_that_mixture_meV_per_atom": 67}, "notes_on_the_results": {"notes": ["The relaxed crystal is itself among the listed phases, one from Alexandria.", "The band gap is indirect, from A to Γ. The least direct gap lies at X.", "Where a spin is spread over several atoms, as here, the gap in r²SCAN was typically about half of HSE06's in our tests."]}, "run_times": {"relaxation_and_ground_state": ["The learned potential PET-MAD, first guess at the structure, which DFT may not use (22 atoms): 12 s on 4 vCPUs (AMD EPYC).", "r²SCAN single point, 7 runs: from 17 s (22 atoms, 36 k-points, light settings) to 56 s (22 atoms, 96 k-points, spin-polarised) on 4 vCPUs (Intel Xeon), summing to 3.8 min.", "r²SCAN single point, 3 runs (spin-polarised): from 7 s (44 atoms, 18 k-points, light settings) to 19 s (44 atoms, 16 k-points, light settings) on 16 vCPUs, summing to 44 s.", "r²SCAN single point (44 atoms, 16 k-points, spin-polarised, light settings): 4 s on one H100 GPU.", "r²SCAN relaxation (22 atoms, 54 k-points, spin-polarised, 5 steps): 13 s on 16 vCPUs (AMD EPYC).", "r²SCAN single point with band energies (22 atoms, 96 k-points, bands at 78 k-points, spin-polarised): 4 s on one H100 GPU.", "r²SCAN single point with band energies (22 atoms, 96 k-points, bands at 23 k-points, spin-polarised): 12 s on 16 vCPUs (AMD EPYC).", "Together these used 34 vCPU-minutes and 7 s of an H100."]}}